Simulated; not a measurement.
{"property": "hyperfine couplings of a paramagnetic defect, as ESR and ENDOR would see them", "host": "hafnon, HfSiO₄", "formula": "HfSiO4", "defect": "P on a site of Si next to P on a site of Si", "symbol": "P_Si–P_Si", "charge": -1, "spin_S": "1/2", "method": "Every coupling is calculated by DFT, and not measured, in the plane-wave PAW program VASP 6.6.1 (a patched build), with the tensors as in Szász, Hornos, Marsman and Gali (Phys. Rev. B 88, 075202). Each is under its method's name: the screened hybrid HSE06; DD-PBE0, an unscreened hybrid with a share of 1/ε∞ = 0.269 of exact exchange (with ε∞ from r²SCAN in our DFT code); the meta-GGA r²SCAN; or the GGA PBEsol. With less exact exchange a trapped carrier tends to spread further. The cell has 180 sites, on r²SCAN's lattice from our DFT code, with the Γ point alone, a cutoff of 400 eV and the PAW files Hf_sv, O, P_GW and Si_GW. The starting structure and the spin came from an earlier search over sites, shapes and spins, in r²SCAN and HSE06 in our DFT code. HSE06 relaxed it at that spin, aiming at forces under 0.05 eV/Å. Each method was then made self-consistent at that one structure and spin, from HSE06's orbitals. The contact term includes VASP's perturbative term for the core's polarisation at O, which VASP finds with a GGA's potential in every method. It leaves out the frozen core's polarisation at Hf, P and Si. No quadrupole coupling is given for Hf, as the field gradient there depends too much on the PAW file or on spin–orbit coupling. The calculation is scalar-relativistic, with no spin–orbit coupling, and so has no g shift and no orbital term. It has no vibrations either. Nuclear spins, moments and abundances are from EasySpin's table, after Stone (IAEA INDC(NDS)-0658 and 0650).", "lab_check": "For nuclei other than transition-metal guests' own, the method passed its check against 73 measured couplings of 45 centres: HSE06's median error in a coupling's size was 7%, with 65 within 30%. DD-PBE0's was 7%, r²SCAN's 10% and PBEsol's 19%. HSE06's median error in 16 measured quadrupole couplings' sizes was 8%, and 58 of 71 centres had the point group of their source's model. Signs weren't checked, and many of the measured values were read from abstracts or from others' tables. Another 8 measured centres have no finished calculation.", "known_error": "In tests in HSE06 on a few centres, the largest coupling of the atom with the most spin changed by up to 7% in a cell twice as large (5 centres, in SiC, AlN, Si₃N₄ and HfO₂), by up to 3% with a higher cutoff and finer grids (9 centres), and by under 1% when relaxed further (10). In the first two of those tests, weaker couplings changed by up to 11% and 6%. All of those were at the Γ point. For five more centres in smaller cells of InGaZnO₄, In₂O₃ and ZnO, three of them at a mean-value point, the higher cutoff and finer grids changed none by over 4%. In narrower gaps the spin reaches further, and the errors are larger: for Se⁺ in Si, in PBEsol, 512 sites on a mesh changed the nearest Si's coupling by about 20%, and a weaker one by over a factor of two. Each PAW file was tested on a few small radicals or free ions, against all-electron X2C in PySCF in the same functional, with the coupling's operator by our own code. Each isotope below has VASP's error in a for the worst test with s-like spin, and for the worst with pure p or d spin, whose a comes from polarisation alone, where there was such a test. Those errors are percentages of the all-electron HSE06 value, and a positive one lies on the side away from zero. With p or d spin, much of r²SCAN's and PBEsol's difference from HSE06 in a is this error in the core's treatment, so b and the atoms' spins compare the functionals more fairly. The field gradients weren't tested in that way. Quadrupole couplings of B, Zn, Ga, Ge and In may be somewhat off. Searching 61 defects again, with three times the random moves, found a lower state at 7 of their 183 stable charges (4%).", "definitions": "Couplings are for H = S·A·I, with the state's whole spin S, and include the sign of the isotope's magnetic moment. The isotropic part a is the contact term. The axial part b is half of the dipolar principal value of largest size, so an axial tensor has a + 2b along its axis and a − b across it. At g = 2, 28.0 MHz splits a line by 1 mT. Vzz is the electric field gradient's principal value of largest size, and η is |Vxx − Vyy|/|Vzz|. In the methods other than HSE06, b and Vzz are from the principal values whose axes lie nearest to HSE06's. An atom's spin is the net spin, in electrons, of all the space that is nearer to it than to any other atom, so a vacancy's is shared among its neighbours. The parts by angular momentum are those within its PAW sphere, which misses much of a diffuse orbital and can take in some of a neighbour's. Places are in Å from the defect's middle. They and the axes are in the Cartesian frame of the primitive cell below. A small v is a vacancy.", "notes": ["In the search this charge was never the lowest, at any Fermi level in the gap, so it would be seen only out of equilibrium, as after light or irradiation."], "structure_in_HSE06": {"in_words": "One P lies between the sites, with 3 O at 1.55 to 1.58 Å and 1 P at 2.23 Å. One P lies 0.35 Å from a 4-fold site of Si, with 4 O at 1.68 to 1.74 Å and 1 P at 2.23 Å. A 4-fold site of Si is empty, 1.11 Å from the P and 3.34 Å from the P. Those two atoms are 2.23 Å apart.", "atoms_as_element_x_y_z_spin": ["P 0.03 -0.34 0.16 0.07", "P -0.11 1.67 -0.82 0.45", "O 0.03 -0.08 1.69 0.01", "O -1.12 -1.22 -0.46 0.00", "O 1.24 -1.16 -0.42 0.02", "O 1.22 2.00 0.16 0.01", "O 0.42 0.72 -2.14 0.10", "O -1.13 2.24 0.44 0.11", "O 0.07 3.04 -1.87 0.07", "O 0.08 -2.60 1.90 0.00", "Hf 0.10 -1.35 -2.47 0.01", "Hf 0.08 -1.45 3.53 0.00"]}, "spin_on_all_atoms_by_element": {"HSE06": {"Hf": 0.06, "O": 0.41, "P": 0.52, "Si": 0.01}, "DD-PBE0": {"Hf": 0.05, "O": 0.41, "P": 0.52, "Si": 0.01}, "r²SCAN": {"Hf": 0.07, "O": 0.4, "P": 0.52, "Si": 0.01}, "PBEsol": {"Hf": 0.09, "O": 0.41, "P": 0.47, "Si": 0.02}}, "isotopes": {"³¹P": {"I": "1/2", "γ/2π_MHz/T": 17.251, "natural_abundance_percent": 100.0, "tests_on_radicals": {"with s-like spin": {"all_electron_a_in_HSE06_MHz": 1159, "VASP's_error_percent": {"HSE06": 2, "r²SCAN": -4, "PBEsol": 3}}, "with pure p spin": {"all_electron_a_in_HSE06_MHz": 131, "VASP's_error_percent": {"HSE06": 14, "r²SCAN": -21, "PBEsol": 31}}, "VASP's_error_in_b_in_HSE06_percent": -1}}, "¹⁷O": {"I": "5/2", "γ/2π_MHz/T": -5.774, "Q_barn": -0.0256, "natural_abundance_percent": 0.038, "tests_on_radicals": {"with s-like spin": {"all_electron_a_in_HSE06_MHz": -275, "VASP's_error_percent": {"HSE06": 3, "r²SCAN": 15, "PBEsol": 6}}, "with pure p spin": {"all_electron_a_in_HSE06_MHz": -58.8, "VASP's_error_percent": {"HSE06": 5, "r²SCAN": 69, "PBEsol": 19}}, "VASP's_error_in_b_in_HSE06_percent": 2}}, "¹⁷⁷Hf": {"I": "7/2", "γ/2π_MHz/T": 1.728, "Q_barn": 3.37, "natural_abundance_percent": 18.6, "tests_on_radicals": {"with pure d spin": "none", "with s-like spin": {"all_electron_a_in_HSE06_MHz": 511, "VASP's_error_percent": {"HSE06": 10, "r²SCAN": 10, "PBEsol": 12}}, "VASP's_error_in_b_in_HSE06_percent": -7}}, "²⁹Si": {"I": "1/2", "γ/2π_MHz/T": -8.465, "natural_abundance_percent": 4.6832, "tests_on_radicals": {"with s-like spin": {"all_electron_a_in_HSE06_MHz": -416, "VASP's_error_percent": {"HSE06": 1, "r²SCAN": -5, "PBEsol": 2}}, "with pure p spin": {"all_electron_a_in_HSE06_MHz": -145, "VASP's_error_percent": {"HSE06": 3, "r²SCAN": -15, "PBEsol": 8}}, "VASP's_error_in_b_in_HSE06_percent": -1}}}, "about_the_shells": "No symmetry was imposed on the runs. The approximate point group has those of the crystal's operations that keep the nearby atoms within 0.07 Å (0.2 Å in a flexible network, if its bonds match), and the main spins and their couplings within 15%, in HSE06 or on a mesh if one was run. Spins and tensors are averaged over it, since the supercell and its k-point often have less symmetry than the defect. Where they split like nuclei by more than that, the group found is too low. A shell is the nuclei of one element that lie about as far from the defect's middle and whose principal values match within about 5% of the largest, by symmetry or by chance. Its values are their mean, and its place, neighbours and axis are those of one of them. Only the defect's own atoms, those with the most spin and the most strongly coupled are given, and none that lies nearly as close to the defect's image in the next cell. The values are for one frozen structure, whose spin can be gathered on fewer atoms than ESR finds. A real centre that hops or tunnels between like distortions shows their average, and one on another of the host's sites may differ.", "approximate_point_group": "C1", "shells": [{"nucleus": "³¹P", "count": 1, "role": "the defect's own and the one with the most spin in HSE06", "place_Å": "-0.11 1.67 -0.82", "neighbours": "4 O at 1.68 to 1.74 Å and 1 P at 2.23 Å", "spin_on_each_atom": {"HSE06": 0.453, "DD-PBE0": 0.455, "r²SCAN": 0.448, "PBEsol": 0.405}, "spin_in_its_sphere_in_HSE06": {"s": 0.125, "p": 0.152, "d": 0.045}, "isotropic_a_MHz": {"HSE06": 2817, "DD-PBE0": 2833, "r²SCAN": 2714, "PBEsol": 2572}, "axial_b_MHz": {"HSE06": 127, "DD-PBE0": 128, "r²SCAN": 126, "PBEsol": 106}, "principal_values_in_HSE06_MHz": [3070, 2692, 2687], "axis_of_b_in_HSE06": "0.90 0.15 0.42"}, {"nucleus": "³¹P", "count": 1, "role": "the defect's own", "place_Å": "0.03 -0.34 0.16", "from_the_nearest_atom_with_the_most_spin_Å": 2.23, "neighbours": "3 O at 1.55 to 1.58 Å and 1 P at 2.23 Å", "spin_on_each_atom": {"HSE06": 0.069, "DD-PBE0": 0.069, "r²SCAN": 0.068, "PBEsol": 0.069}, "spin_in_its_sphere_in_HSE06": {"s": 0.026, "p": 0.031, "d": 0.003}, "isotropic_a_MHz": {"HSE06": 590, "DD-PBE0": 592, "r²SCAN": 568, "PBEsol": 558}, "axial_b_MHz": {"HSE06": 27.4, "DD-PBE0": 27.7, "r²SCAN": 27.3, "PBEsol": 24.6}, "principal_values_in_HSE06_MHz": [645, 566, 560], "axis_of_b_in_HSE06": "0.33 0.87 -0.36"}, {"nucleus": "¹⁷O", "count": 1, "place_Å": "-1.13 2.24 0.44", "from_the_nearest_atom_with_the_most_spin_Å": 1.72, "neighbours": "1 P at 1.72 Å and 2 Hf at 2.11 to 2.12 Å", "spin_on_each_atom": {"HSE06": 0.114, "DD-PBE0": 0.115, "r²SCAN": 0.111, "PBEsol": 0.107}, "spin_in_its_sphere_in_HSE06": {"s": 0.012, "p": 0.078}, "isotropic_a_MHz": {"HSE06": -105, "DD-PBE0": -105, "r²SCAN": -107, "PBEsol": -94.4}, "core's_part_of_a_in_HSE06_MHz": 12.5, "axial_b_MHz": {"HSE06": -17.2, "DD-PBE0": -17.4, "r²SCAN": -16.9, "PBEsol": -15.2}, "principal_values_in_HSE06_MHz": [-139, -87.5, -87.2], "axis_of_b_in_HSE06": "-0.14 0.38 0.92", "quadrupole_coupling_eQVzz/h_MHz": {"HSE06": -3.87, "DD-PBE0": -3.87, "r²SCAN": -3.78, "PBEsol": -3.65}, "η_in_HSE06": 0.75}, {"nucleus": "¹⁷O", "count": 1, "place_Å": "0.07 3.04 -1.87", "from_the_nearest_atom_with_the_most_spin_Å": 1.74, "neighbours": "1 P at 1.74 Å and 2 Hf at 2.15 to 2.24 Å", "spin_on_each_atom": {"HSE06": 0.074, "DD-PBE0": 0.074, "r²SCAN": 0.07, "PBEsol": 0.071}, "spin_in_its_sphere_in_HSE06": {"s": 0.008, "p": 0.045}, "isotropic_a_MHz": {"HSE06": -76.0, "DD-PBE0": -76.4, "r²SCAN": -77.9, "PBEsol": -71.9}, "core's_part_of_a_in_HSE06_MHz": 6.87, "axial_b_MHz": {"HSE06": -10.1, "DD-PBE0": -10.2, "r²SCAN": -9.62, "PBEsol": -9.01}, "principal_values_in_HSE06_MHz": [-96.1, -66.2, -65.7], "axis_of_b_in_HSE06": "0.60 0.67 -0.44", "quadrupole_coupling_eQVzz/h_MHz": {"HSE06": -5.77, "DD-PBE0": -5.78, "r²SCAN": -5.63, "PBEsol": -5.38}, "η_in_HSE06": 0.48}, {"nucleus": "¹⁷O", "count": 1, "place_Å": "0.42 0.72 -2.14", "from_the_nearest_atom_with_the_most_spin_Å": 1.72, "neighbours": "1 P at 1.72 Å and 2 Hf at 2.11 to 2.12 Å", "spin_on_each_atom": {"HSE06": 0.096, "DD-PBE0": 0.097, "r²SCAN": 0.092, "PBEsol": 0.088}, "spin_in_its_sphere_in_HSE06": {"s": 0.005, "p": 0.062}, "isotropic_a_MHz": {"HSE06": -45.6, "DD-PBE0": -46.4, "r²SCAN": -48.7, "PBEsol": -36.6}, "core's_part_of_a_in_HSE06_MHz": 11.0, "axial_b_MHz": {"HSE06": -14.3, "DD-PBE0": -14.4, "r²SCAN": -13.9, "PBEsol": -12.3}, "principal_values_in_HSE06_MHz": [-74.1, -31.5, -31.2], "axis_of_b_in_HSE06": "0.81 -0.38 -0.44", "quadrupole_coupling_eQVzz/h_MHz": {"HSE06": -3.82, "DD-PBE0": -3.83, "r²SCAN": -3.72, "PBEsol": -3.5}, "η_in_HSE06": 0.5}, {"nucleus": "¹⁷O", "count": 1, "place_Å": "1.24 -1.16 -0.42", "from_the_nearest_atom_with_the_most_spin_Å": 3.15, "neighbours": "1 P at 1.58 Å and 2 Hf at 2.17 to 2.35 Å", "spin_on_each_atom": {"HSE06": 0.02, "DD-PBE0": 0.019, "r²SCAN": 0.019, "PBEsol": 0.021}, "spin_in_its_sphere_in_HSE06": {"s": 0.002, "p": 0.012}, "isotropic_a_MHz": {"HSE06": -17.6, "DD-PBE0": -17.4, "r²SCAN": -19.8, "PBEsol": -20.1}, "core's_part_of_a_in_HSE06_MHz": 1.97, "axial_b_MHz": {"HSE06": -3.05, "DD-PBE0": -3.07, "r²SCAN": -2.96, "PBEsol": -2.82}, "principal_values_in_HSE06_MHz": [-23.7, -14.7, -14.5], "axis_of_b_in_HSE06": "-0.43 0.90 0.08", "quadrupole_coupling_eQVzz/h_MHz": {"HSE06": -5.58, "DD-PBE0": -5.61, "r²SCAN": -5.45, "PBEsol": -5.14}, "η_in_HSE06": 0.64}, {"nucleus": "¹⁷⁷Hf", "count": 1, "place_Å": "0.08 5.15 -2.28", "from_the_nearest_atom_with_the_most_spin_Å": 3.78, "neighbours": "8 O at 2.11 to 2.34 Å", "spin_on_each_atom": {"HSE06": 0.018, "DD-PBE0": 0.017, "r²SCAN": 0.022, "PBEsol": 0.027}, "spin_in_its_sphere_in_HSE06": {"p": 0.001, "d": 0.017}, "isotropic_a_MHz": {"HSE06": 13.5, "DD-PBE0": 13.6, "r²SCAN": 10.9, "PBEsol": 14.2}, "axial_b_MHz": {"HSE06": 1.12, "DD-PBE0": 1.11, "r²SCAN": 1.05, "PBEsol": 1.45}, "principal_values_in_HSE06_MHz": [15.8, 12.4, 12.3], "axis_of_b_in_HSE06": "-0.34 0.93 -0.12"}, {"nucleus": "²⁹Si", "count": 1, "place_Å": "-3.25 1.96 3.67", "from_the_nearest_atom_with_the_most_spin_Å": 5.48, "neighbours": "4 O at 1.61 to 1.63 Å", "spin_on_each_atom": {"HSE06": 0.001, "DD-PBE0": 0.001, "r²SCAN": 0.001, "PBEsol": 0.001}, "isotropic_a_MHz": {"HSE06": -2.23, "DD-PBE0": -2.16, "r²SCAN": -2.39, "PBEsol": -2.87}, "axial_b_MHz": {"HSE06": -0.22, "DD-PBE0": -0.22, "r²SCAN": -0.23, "PBEsol": -0.26}, "principal_values_in_HSE06_MHz": [-2.66, -2.05, -1.97], "axis_of_b_in_HSE06": "0.85 -0.25 -0.47"}], "agreement_between_methods": {"about": "Each is against HSE06. The overlap is 1 − Σ|s − s′|/Σ(|s| + |s′|) over all atoms, and is 1 where their spins are the same. The counts and the mean are over the shells above that have a principal value of 5 MHz or more in HSE06, and the mean is of the changes' sizes, in the principal value whose axis lies nearest to that of HSE06's largest. DD-PBE0 has nearly HSE06's share of exact exchange in this host, so their agreement is little test.", "DD-PBE0": {"overlap_of_the_atoms'_spins": 1.0, "shells_with_the_same_sign_of_a": "7 of 7", "same_strongest_shell": true, "mean_change_in_the_largest_principal_value_percent": 1}, "r²SCAN": {"overlap_of_the_atoms'_spins": 0.98, "shells_with_the_same_sign_of_a": "7 of 7", "same_strongest_shell": true, "mean_change_in_the_largest_principal_value_percent": 5}, "PBEsol": {"overlap_of_the_atoms'_spins": 0.93, "shells_with_the_same_sign_of_a": "7 of 7", "same_strongest_shell": true, "mean_change_in_the_largest_principal_value_percent": 9}}, "host_crystal": {"space_group": "I4_1/amd", "primitive_cell_Å": ["3.2906 3.2906 2.9854", "-3.2906 -3.2906 2.9854", "3.2906 -3.2906 -2.9854"], "supercell_matrix": [[3, 1, 1], [-1, 0, 2], [-2, -3, -2]], "nearest_image_Å": 13.7}, "run_times": ["a rough start in PBEsol or PBEsol+U, an HSE06 relaxation, and the couplings in HSE06 and then in the three other methods, in VASP (180 atoms): 12,933 s on 16 vCPUs (AMD EPYC)."]}